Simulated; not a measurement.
{"formula": "CaBiO2I", "space_group": "Cmcm", "property": "refractive index and optical absorption", "method": {"name": "r²SCAN with spin–orbit coupling, by independent particles, with the shift that would give HSE06's gap without the coupling, and without excitons, local fields or phonons", "program": "dft", "known_error": "In our tests it missed 15 measured gaps of compounds of Tl, Pb or Bi by 0.4 eV on average, mostly too low, and eight refractive indices were 4% too high."}, "notes": ["Each transition is smeared by 0.1 eV, which limits how well an onset is placed.", "The remaining notes are on the crystal's structure and ground state.", "With spin–orbit coupling a gap in r²SCAN is usually too narrow, so it needn't be nearer the real one than the gap without."], "values": {"refractive_index_at_long_wavelengths": 2.22, "electronic_permittivity": 4.91, "refractive_index_at_589_nm": 2.31, "refractive_index_at_589_nm_by_polarisation": {"along a": 2.36, "along b": 2.23, "along c": 2.35}, "birefringence_at_long_wavelengths": 0.114, "birefringence_at_589_nm": 0.132, "abbe_number": 17, "onset_of_direct_absorption_at_1_per_μm_eV": 3.77, "onset_above_band_gap_eV": 0.33, "onset_of_direct_absorption_at_10_per_μm_eV": 4.22, "direct_absorption_at_589_nm_per_μm": 0, "efficiency_of_an_ideal_solar_cell_0.5_μm_thick_by_direct_absorption_percent": 0.4}, "structure": {"cell": {"a": 5.748, "b": 13.34, "c": 5.668}, "sites": [["Ca", "4c", 0, 0.0809, 0.25], ["Bi", "4c", 0, 0.4222, 0.25], ["O", "8e", 0.262, 0, 0], ["I", "4c", 0, 0.7568, 0.25]], "relaxed_in": "r²SCAN", "starting_structure": "a calculated one from the Alexandria database"}, "ground_state": {"method": "r²SCAN", "program": "dft", "energy_above_hull_meV_per_atom": 0, "magnetic_order": "none"}, "notes_on_the_results": {"notes": ["Every transition is moved up by 0.47 eV, which without the coupling would make the least direct gap 4.12 eV, as in HSE06. The coupling narrows r²SCAN's least direct gap by 0.50 eV, to 3.15 eV, which the shift makes 3.63 eV. It narrows r²SCAN's band gap by 0.34 eV, and the same change turns the 3.77 eV in HSE06 into 3.44 eV.", "Some polarisation reaches 1 per μm at 3.72 eV, and at 3.86 eV all of them do, a spread of 0.14 eV. By axis, it is first reached at 3.72 eV along a, 3.84 eV along b and 3.86 eV along c.", "Up to 11 eV, the mean ε₂, smoothed by 0.1 eV, has peaks of 6.0 at 5.0 eV and 7.4 at 6.9 eV.", "Without the coupling, by the same functional and shift, absorption would reach 1 per μm at 4.38 eV, which is 0.61 eV above its band gap of 3.77 eV; the spread between polarisations would be 0.36 eV; the index at 589 nm would be 2.27; the Abbe number would be 20.2; a film's efficiency would be 0.0%.", "The remaining notes are on the crystal's structure and ground state.", "An estimate puts this formula's other structure higher. It rests on a stored DFT result in the DFT code's r²SCAN+rVV10, shifted by a fit to the scale of the DFT code's r²SCAN. Only the shift depends on a structure that a learned potential relaxed.", "Without spin–orbit coupling, a wide gap in r²SCAN of an oxide of Bi is typically within about 10% of the measured edge of absorption."]}, "run_times": {"this_property": ["r²SCAN single point, 2 runs (10 atoms): 11 s (48 k-points) and 18 s (200 k-points) on 4 vCPUs (Intel Xeon).", "HSE06 single point with band energies (10 atoms, 36 k-points, bands at 3 k-points): 20 s on 16 vCPUs (Intel Xeon).", "r²SCAN+SOC single point with band energies (10 atoms, 48 k-points, with a search for the band edges over many further k-points): 22 s on 16 vCPUs (Intel Xeon).", "r²SCAN+SOC single point with independent-particle optics (10 atoms, 75 k-points, 4,800-point k-mesh for the optics, 212 bands): 6.7 min on 16 vCPUs (AMD EPYC).", "r²SCAN single point with independent-particle optics (10 atoms, 75 k-points, 4,800-point k-mesh for the optics, 106 bands): 65 s on 16 vCPUs (Intel Xeon).", "r²SCAN single point with independent-particle optics (10 atoms, 96 k-points, 48-point k-mesh for the optics, 106 bands, k·p interpolation between the k-points): 93 s on 4 vCPUs (Intel Xeon).", "Together these used 2.4 vCPU-hours."]}}